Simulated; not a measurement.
{"formula": "Pm3TmS6", "space_group": "R-3", "property": "relaxed structure and formation energy", "method": {"name": "r²SCAN+rVV10", "program": "our DFT code"}, "notes": ["A learned potential took the relaxation's first steps, and DFT finished it. No distortion of lower symmetry was looked for, except any that an order of spins or orbitals brings, so the crystal may be unstable against one.", "The hull is built from a list of measured and predicted phases of these elements, in the same method. Most of those were relaxed by a learned potential and then loosely by DFT, which in a few left the potential's cell as it was.", "The density takes Pm's mass number as 145.", "A label such as Tm1 counts that element's sites, in the structure's order.", "The formation energy is relative to double hcp Pm, hcp Tm (taken without spin, though weak 5d moments would lower that metal by about 25 meV per atom in r²SCAN with 4f frozen) and orthorhombic S₈.", "Our list of phases has no other structure of this formula, so none was compared.", "Pm and Tm are calculated as trivalent, with their 4f electrons held in the core, so those moments and levels are left out. Their PAW files are pslibrary's, regenerated with an added f projector that was set by agreement with VASP.", "Holding 4f in the core leaves false steps in formation energy from one lanthanide to the next. The energy above the hull mostly cancels these steps. A frozen 4f shell overstates the lanthanides' contraction. In our r²SCAN tests against measured cells, insulators' volumes were typically 2% too large with Pr or Nd and 1 to 2% too small with Dy to Tm, against 0.5% too large with Y, La or Lu. Tm's empty 4f level may really lie below the conduction band, and narrow the gap.", "Promethium has no stable isotope, so this crystal is radioactive.", "The gap in r²SCAN+rVV10 is usually too narrow, unless a real 4f level lies inside it."], "values": {"formation_energy_eV_per_atom": -2.379, "energy_above_hull_meV_per_atom": 55, "band_gap_eV": 2.96, "gap_is_direct": false, "least_direct_gap_eV": 3.02, "density_g_per_cm3": 4.94, "volume_Å3_per_atom": 26.75, "magnetic_order_without_4f_moments": "none", "dimensions_of_bonding": 3, "is_polar": false, "nearest_neighbours_Å": {"Tm–S": 2.64, "Pm–S": 2.77}, "neighbours": {"Pm": "6 S at 2.77 to 2.88 Å", "Tm1": "6 S at 2.64 Å [TmS₆ octahedron, angles 85 to 95°]", "Tm2": "6 S at 2.69 Å [TmS₆ octahedron, angles 84 to 96°]", "S1": "1 Tm at 2.69 Å and 3 Pm (1 at 2.77, 1 at 2.84 and 1 at 2.88 Å)", "S2": "1 Tm at 2.64 Å and 3 Pm (2 at 2.79 and 1 at 2.86 Å)"}, "lowest_mixture_of_other_formulas": [{"formula": "Pm2S3", "space_group": "Pnma", "share_of_atoms": 0.5, "formation_energy_eV_per_atom": -2.428, "structure_is_by_analogy": true}, {"formula": "PmTmS3", "space_group": "P2_1/m", "share_of_atoms": 0.5, "formation_energy_eV_per_atom": -2.439, "structure_is_by_analogy": true}], "energy_above_that_mixture_meV_per_atom": 55}, "structure": {"cell": {"a": 11.634, "c": 13.691}, "sites": [["Pm", "18f", 0.0492, 0.2705, 0.2015], ["Tm", "3a", 0, 0, 0], ["Tm", "3b", 0, 0, 0.5], ["S", "18f", 0.0212, 0.2074, 0.3988], ["S", "18f", 0.0313, 0.1916, 0.8801]], "relaxed_in": "r²SCAN+rVV10", "before_relaxation": {"source": "a calculated one from the Alexandria database", "space_group": "R-3", "cell": {"a": 11.697, "c": 13.794}, "sites": [["Pm", "18f", 0.0489, 0.2703, 0.2022], ["Tm", "3a", 0, 0, 0], ["Tm", "3b", 0, 0, 0.5], ["S", "18f", 0.0224, 0.2092, 0.3997], ["S", "18f", 0.0311, 0.1911, 0.8789]]}}, "notes_on_the_results": {"notes": ["Through its 6 S, Pm shares edges with 4 Pm and 2 Tm, and corners with 4 Pm (Pm–S–Pm 125 to 126°) and 2 Tm. Through its 6 S, each Tm shares edges with 6 Pm, and corners with 6 Pm.", "No moments survive from a start with parallel spins.", "The band gap is indirect, from Γ to a point near k = (0.46, −0.3, 0.06). At their nearest, the two edges' k-points lie 0.26 Å⁻¹ apart. The least direct gap lies at Γ. Here k is in the reciprocal axes of the conventional cell."], "on_the_method": {"known_error": "On compounds with a large volume per atom in our tests, it missed measured formation enthalpies by 0.06 eV per atom and volumes by 1.7% on average. Its competing phases and elements may have used any of our builds. Put on one zero, their energies agreed within 0.13 meV per atom in nine of ten, but about one magnetic run in fifty ended in another state."}}, "run_times": {"relaxation_and_ground_state": ["The learned potential PET-OMat, first guess at the structure, which DFT may not use (20 atoms): 6 s on 4 vCPUs (Intel Xeon).", "Our DFT code, r²SCAN+rVV10 single point, 2 runs (20 atoms): 9 s (3×3×3 k-mesh, spin-polarised) and 12 s (81 k-points) on 16 vCPUs (Intel Xeon).", "Our DFT code, r²SCAN+rVV10 relaxation (20 atoms, 3×3×3 k-mesh, 5 steps): 10 s on 16 vCPUs (Intel Xeon).", "Our DFT code, r²SCAN+rVV10 single point with band energies, 3 runs (20 atoms, 3×3×3 k-mesh): from 10 s (bands at 19 k-points) to 17 s (bands at 35 k-points) on 16 vCPUs (Intel Xeon), summing to 40 s.", "Together these used 19 vCPU-minutes."]}}